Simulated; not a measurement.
{"formula": "RbPuO3Cl", "space_group": "P2_1/m", "property": "magnetic ordering temperature, exchange couplings and magnons", "method": {"name": "r²SCAN+U (U = 1 eV on Pu) fit to collinear orders' energies, with a classical Monte Carlo", "program": "The DFT code and UppASD 6.0.2", "known_error": "Our tests had too few crystals with such spins to give its error."}, "notes": ["These values belong to the calculated collinear order, which may well not be the real one, and another order would have others.", "The couplings are from the energies of collinear orders, with the relaxed crystal held. 15 runs were made, in cells of up to 24 atoms. The k-meshes have 18 to 36 points.", "The Curie–Weiss temperature is much rougher than an ordering temperature, and can have the wrong sign where couplings compete.", "With the same couplings, quantum spins S would have mean-field and Curie–Weiss temperatures (S + 1)/S times as large as these classical ones.", "With a U the couplings and magnons may still be too strong. Classical spins order too low, which can hide that in the temperature.", "The remaining notes are on the crystal's structure and ground state.", "With spin–orbit coupling a gap in r²SCAN+U is usually too narrow, so it needn't be nearer the real one than the gap without.", "r²SCAN+U can choose the wrong magnetic order, or give one to a crystal that really has none."], "caution": "Some of these results are doubtful; see the notes after them.", "structure": {"cell": {"a": 7.255, "b": 4.153, "c": 8.629, "beta": 104.15}, "sites": [["Rb", "2e", 0.1432, 0.25, 0.2612], ["Pu", "2e", 0.3849, 0.25, 0.8304], ["Cl", "2e", 0.7686, 0.25, 0.4217], ["O", "2e", 0.1626, 0.25, 0.8855], ["O", "2e", 0.5529, 0.25, 0.0853], ["O", "2e", 0.6008, 0.25, 0.7688]], "relaxed_in": "r²SCAN+U (U = 1 eV on Pu)", "starting_structure": "a guess, made by putting other elements into another crystal's structure, and relaxing or resizing it with learned potentials"}, "values": {"curie_temperature_K": null}, "ground_state": {"method": "r²SCAN+U", "program": "dft", "energy_above_hull_meV_per_atom": 84, "magnetic_order": "ferromagnetic", "kind_of_order_is_decided_in_this_method": false}, "notes_on_the_results": {"notes": ["Because of the f moments of Pu, none of the figures below is given as a value.", "They are fitted to E = −Σ J e·e over pairs of unit vectors, so a positive J favours parallel spins. There are 6 couplings, out to 7.3 Å, which take in those of longer bonds. Of the couplings, 1 is too small to tell from none, and taken as none. The fit has no separate term for one bond within that reach, at 6.91 Å, so its coupling is either missing or taken in by others. The fit misses the energies by 0.00 meV per spin, where those energies span 5.6 meV per spin. The spins are Pu 2.0 μB, by the orders' net moments. Spin–orbit coupling is left out, and the functional describes the f moments of Pu badly, so what follows may be far from the truth.", "The chief couplings in meV, each with the first atom's number of such neighbours: Pu–Pu +2.77 (2 at 3.64 Å), +0.94 (2 at 4.15 Å), +0.01 (2 at 6.65 Å), 0.00 (2 at 7.22 Å), −0.01 (2 at 7.26 Å).", "All of one atom's couplings add up to: Pu +7.44 meV.", "Cooled in UppASD, the model ends in another collinear order, 0.02 meV per spin below this order. That gain is 0.6% of the cooled state's energy. In that state the Pu–Pu pairs at 7.22 Å that are parallel in this order have a mean cosine of −1.00, and the Pu–Pu pairs at 7.26 Å that are parallel in this order have a mean cosine of −1.00.", "In a classical Monte Carlo (UppASD) the cooled state orders at 4.1 K, against 29 K in mean field. That state isn't the collinear order that was calculated. Its couplings of over a twentieth of the strongest join the spins only into chains. The Monte Carlo's figure then rests on what little holds the order together, and on the shape of the sample that was simulated, so it isn't given as a value. Whether and where the real crystal orders would also depend on quantum fluctuations and on the anisotropy, which is left out. The Curie–Weiss temperature is +29 K for these classical spins.", "The remaining notes are on the crystal's structure and ground state.", "The ground state's moments on plutonium are the spins alone, without the orbital moments that spin–orbit coupling brings. The real moments on plutonium, and their order, may be quite different, or they may vanish.", "The magnetic order is undecided, since the lowest states are too close to rank with confidence."]}, "run_times": {"this_property": ["r²SCAN+U single point, 5 runs (spin-polarised): from 97 s (12 atoms, 36 k-points) to 9.3 min (24 atoms, 18 k-points) on 4 vCPUs (Intel Xeon), summing to 22 min.", "r²SCAN+U single point, 10 runs (24 atoms, spin-polarised): from 31 s to 5.5 min (both of those: 24 k-points) on 16 vCPUs (Intel Xeon), summing to 15 min.", "UppASD, classical Heisenberg Monte Carlo temperature scan with the model's ground state (2 spins and 10 couplings per cell, supercells of some thousands of spins): 19 s on 16 vCPUs (Intel Xeon).", "Together these used 5.7 vCPU-hours."]}}